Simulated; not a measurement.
{"formula": "Zr15VO32", "space_group": "P1", "property": "surface energy and band edges", "of": {"face": "(1 -2 2)", "terminations": ["4 O, with O at 0.25 Å beneath it as cut", "4 O, with 8 O at 0.43 Å beneath it as cut"]}, "method": {"name": "r²SCAN+U (U = 1 eV on V) on a slab", "program": "dft"}, "notes": ["The cut breaks 12.9 Zr–O (2.03 to 2.39 Å) and 0.6 V–O (2.09 Å) bonds per nm², for the two new faces together.", "The slab's two sides differ, so its energy and stress are their means, and any pair of numbers is in the order of the terminations.", "With a U, the d or f electrons at a face may have several states, and no other was sought.", "The slab is bare and stoichiometric. A learned potential (PET-OMat) chose its cut.", "The remaining notes are on the crystal's structure and ground state.", "r²SCAN+U can choose the wrong magnetic order, or give one to a crystal that really has none.", "A U can give moments to a compound with one d electron that really has none, as it does the metal SrVO₃, and VO₂, whose ions really pair."], "caution": "Some of these results are doubtful; see the notes after them.", "structure": {"cell": {"a": 5.176, "b": 10.287, "c": 10.709, "alpha": 98.96, "beta": 90.37, "gamma": 90.63}, "sites": [["Zr", "1a", 0, 0, 0], ["Zr", "1a", 0.0085, 0.0003, 0.5019], ["Zr", "1a", -0.002, 0.5074, 0.0067], ["Zr", "1a", 0.4194, 0.997, 0.7527], ["Zr", "1a", 0.4226, 0.5014, 0.254], ["Zr", "1a", 0.4222, 0.0012, 0.2502], ["Zr", "1a", 0.4922, 0.7256, 0.0388], ["Zr", "1a", 0.5141, 0.223, 0.5391], ["Zr", "1a", 0.5067, 0.7232, 0.5465], ["Zr", "1a", 0.5066, 0.2296, 0.0397], ["Zr", "1a", 0.914, 0.7165, 0.7937], ["Zr", "1a", 0.9181, 0.7271, 0.2932], ["Zr", "1a", 0.9265, 0.225, 0.7896], ["Zr", "1a", 0.9265, 0.2259, 0.2897], ["Zr", "1a", 1.0089, 0.5026, 0.5065], ["V", "1a", 0.4219, 0.4804, 0.7384], ["O", "1a", 0.1376, 0.8944, 0.8248], ["O", "1a", 0.1421, 0.8961, 0.3256], ["O", "1a", 0.1501, 0.3947, 0.3271], ["O", "1a", 0.1781, 0.4075, 0.8179], ["O", "1a", 0.2149, 0.14, 0.6591], ["O", "1a", 0.2068, 0.6373, 0.1666], ["O", "1a", 0.2091, 0.1404, 0.1577], ["O", "1a", 0.22, 0.6283, 0.6684], ["O", "1a", 0.1743, 0.6532, 0.9271], ["O", "1a", 0.2181, 0.1406, 0.9074], ["O", "1a", 0.2177, 0.6392, 0.4149], ["O", "1a", 0.2247, 0.1386, 0.4082], ["O", "1a", 0.2849, 0.3978, 0.0721], ["O", "1a", 0.284, 0.8942, 0.5755], ["O", "1a", 0.2768, 0.897, 0.0758], ["O", "1a", 0.304, 0.3962, 0.5751], ["O", "1a", 0.6594, 0.3396, 0.7161], ["O", "1a", 0.6399, 0.8323, 0.2186], ["O", "1a", 0.6502, 0.3342, 0.2162], ["O", "1a", 0.6449, 0.8319, 0.7193], ["O", "1a", 0.6702, 0.5839, 0.879], ["O", "1a", 0.7074, 0.0919, 0.882], ["O", "1a", 0.7087, 0.5877, 0.3862], ["O", "1a", 0.712, 0.0883, 0.3835], ["O", "1a", 0.7261, 0.092, 0.6354], ["O", "1a", 0.7248, 0.5863, 0.6343], ["O", "1a", 0.7179, 0.0906, 0.1324], ["O", "1a", 0.7175, 0.5912, 0.1341], ["O", "1a", 0.7821, 0.8321, 0.4701], ["O", "1a", 0.7671, 0.8337, 0.9665], ["O", "1a", 0.7946, 0.3299, 0.4688], ["O", "1a", 0.7941, 0.3325, 0.9624]], "relaxed_in": "r²SCAN+U (U = 1 eV on V)", "starting_structure": "a calculated one from the Materials Project", "slab": {"atoms": 288, "thickness_A": 19.0, "surface_cell": {"a": 13.64, "b": 14.51, "gamma": 116.0}}}, "values": {"mean_surface_energy_J_per_m2": null, "ionisation_energy_eV": null, "electron_affinity_eV": null}, "ground_state": {"method": "r²SCAN+U", "program": "dft", "energy_above_hull_meV_per_atom": 17, "magnetic_order": "ferromagnetic", "kind_of_order_is_decided_in_this_method": false}, "notes_on_the_results": {"notes": ["As cut, the slab has an electric field inside, from a polar cut or from charge that passes between its sides, and it wasn't relaxed. Another termination of this face needn't have one. Such a field tilts a slab's levels, and makes its energy depend on its thickness. So its figures are unreliable, and none is given as a value.", "The remaining notes are on the crystal's structure and ground state.", "The magnetic order is undecided, since the lowest states are too close to rank with confidence."], "on_the_method": {"known_error": "None applies, since it gives no value."}}, "run_times": {"this_property": ["The learned potential PET-OMat, first guess at the structure, which DFT may not use (48 atoms): 23 s on 4 vCPUs (AMD EPYC).", "The learned potential PET-OMat, screening and relaxations of candidate slabs, 12 runs: from 8 s (at most 96 atoms) to 13 min (at most 200 atoms, 15 faces) on 16 vCPUs, summing to 43 min.", "r²SCAN+U single point, 14 runs (spin-polarised): from 36 s (48 atoms, 28 k-points) to 43 min (288 atoms, 4 k-points, cell with vacuum) on 16 vCPUs, summing to 3.0 h.", "r²SCAN+U single point, 5 runs (spin-polarised): from 5.2 min (48 atoms, 432 k-points) to 2.1 h (288 atoms, 22 k-points, cell with vacuum) on 32 vCPUs, summing to 4.0 h.", "r²SCAN+U single point, unfinished (288 atoms, 16 k-points, spin-polarised, cell with vacuum): 32 min on 32 vCPUs (AMD EPYC).", "r²SCAN+U single point with band energies (48 atoms, 12 k-points, bands at 1 k-point, spin-polarised): 18 s on 16 vCPUs (AMD EPYC).", "HSE06 single point with band energies (48 atoms, 12 k-points, bands at 3 k-points, spin-polarised): 4.2 min on 32 vCPUs (Intel Xeon).", "Together these used 205 vCPU-hours.", "These runs were for 8 cuts of its faces together."]}}